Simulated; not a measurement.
{"formula": "V8Pt", "space_group": "I4/mmm", "property": "electric field gradients and quadrupole couplings", "method": {"name": "r²SCAN", "program": "dft", "known_error": "These runs use's own PAW data, which differ from the ground state's."}, "notes": ["The gradients are for atoms at rest. Vzz is the tensor's principal value of largest size. A coupling is the size of eQVzz/h, for the isotope's tabulated quadrupole moment Q (Stone, IAEA, INDC(NDS)-0833, 2021). A site's number counts its element's sites in the structure's order.", "Spin–orbit coupling is left out, which can move the gradients at and beside Pt. In our tests it moved some heavy elements' by next to nothing, and Bi's in Bi₂Se₃ by over half.", "We haven't compared a gradient at Pt with measurement, so the known error doesn't cover it."], "caution": "Some of these results are doubtful; see the notes after them.", "structure": {"cell": {"a": 8.892, "c": 3.046}, "sites": [["V", "8h", 0.3289, 0.3289, 0], ["V", "8i", 0.334, 0, 0], ["Pt", "2a", 0, 0, 0]], "relaxed_in": "r²SCAN", "starting_structure": "a calculated one from the Alexandria database"}, "values": {"sites": {"V1": {"Vzz_1e21_V_per_m2": 0.34, "asymmetry": 0.16, "isotope": "51V", "quadrupole_coupling_size_MHz": 0.422, "highest_NQR_line_MHz": 0.09}, "V2": {"Vzz_1e21_V_per_m2": 2.18, "asymmetry": 0.23, "isotope": "51V", "quadrupole_coupling_size_MHz": 2.75, "highest_NQR_line_MHz": 0.585}, "Pt": {"Vzz_1e21_V_per_m2": 27.7, "asymmetry": 0.0, "Vzz_axis": "along c"}}}, "ground_state": {"method": "r²SCAN", "program": "dft", "energy_above_hull_meV_per_atom": 24, "magnetic_order": "none"}, "notes_on_the_results": {"notes": ["By Löwdin's projections in the DFT code, Pt's d orbitals hold 8.84 electrons, and dxy + dx²−y² − (dxz + dyz)/2 − dz² is −0.06, with z along the axis of Vzz. These counts move charge from anions to cations, so they compare only between sites with like neighbours, and to about 0.03 electron. A positive imbalance makes Vzz more positive, but uneven p orbitals, which aren't counted, often outweigh it.", "The gradient at Pt is what is left of large parts that cancel.", "At V1 and V2, a coarser mesh of k-points may change the gradient by up to a quarter, or by 0.04 × 10²¹ V/m² where it is small."]}, "run_times": {"this_property": ["r²SCAN single point with electric field gradients (9 atoms, 3,645 k-points): 70 s on 4 vCPUs (Intel Xeon).", "r²SCAN single point with electric field gradients on a coarser k-mesh as a check (9 atoms, 1,536 k-points): 42 s on 4 vCPUs (Intel Xeon).", "r²SCAN single point (9 atoms, 768 k-points): 19 s on 4 vCPUs (AMD EPYC).", "Together these used 8.7 vCPU-minutes."]}}